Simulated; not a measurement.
{"formula": "Ru2HfSi", "space_group": "Fm-3m", "property": "Seebeck coefficient against doping and temperature", "of": {"carriers": "holes"}, "method": {"name": "Boltzmann equation at a constant relaxation time, on r²SCAN's bands with spin–orbit coupling", "program": "The DFT code and BoltzTraP2 26.3.1", "known_error": "In our tests on 18 doped crystals with gaps under 1 eV in r²SCAN, it missed 76 measured coefficients by 24 μV/K in the median, and nine in ten by under 100."}, "notes": ["BoltzTraP2 interpolated the bands from 198 k-points that symmetry leaves distinct, and misses further points near the edges by about 2 meV.", "In an intermetallic compound of a transition metal, HSE06 can make the gap far too wide.", "The undoped values hang on the gap, and the coefficient above all on the assumption that electrons and holes have the same relaxation time. At 300 K they hold only for a perfect crystal, since a real one's defects can outnumber so few carriers.", "Each mass is that of one parabolic band with as many holes and the same conductivity or Seebeck coefficient. Those are of the holes alone, and count the undoped crystal's own among them.", "While one sign of carrier conducts, the coefficient depends on how the relaxation time changes with energy, and not on its length. The second set of values has scattering in proportion to the density of states, which in doped crystals missed measurements by more, nearly always falling short, and sometimes had the wrong sign.", "Doping only moves the Fermi level in the static crystal's bands, which is crude at 10²¹ per cm³. Phonon drag and polarons are left out, and whether the crystal can be so doped or so heated isn't calculated.", "The remaining notes are on the crystal's structure and ground state.", "In an intermetallic compound, boride, carbide or silicide of a transition metal, the gap in r²SCAN can be too wide as well as too narrow."], "caution": "Some of these results are doubtful; see the notes after them.", "values": {"net_doping_per_cm3": [1e+18, 1e+19, 1e+20, 1e+21], "seebeck_coefficient_microvolt_per_K": {"300 K": [327, 158, 57, null], "600 K": [160, 216, 106, null], "900 K": [109, 137, 140, null]}, "seebeck_coefficient_with_scattering_by_density_of_states_microvolt_per_K": {"300 K": [261, 96, 27, null], "600 K": [229, 169, 55, null], "900 K": [172, 160, 82, null]}, "conductivity_over_relaxation_time_1e18_per_ohm_m_s": {"300 K": [0.16, 1.5, 13, null], "600 K": [0.84, 1.7, 13, null], "900 K": [3.5, 4.0, 12, null]}, "undoped_seebeck_coefficient_microvolt_per_K": {"300 K": 261, "600 K": 136, "900 K": 106}, "undoped_seebeck_coefficient_with_scattering_by_density_of_states_microvolt_per_K": {"300 K": 463, "600 K": 236, "900 K": 173}, "undoped_conductivity_over_relaxation_time_1e18_per_ohm_m_s": {"300 K": 0.017, "600 K": 0.79, "900 K": 3.5}, "undoped_carriers_of_each_sign_per_cm3": {"300 K": 8.5e+16, "600 K": 4.4e+18, "900 K": 2.2e+19}, "fermi_level_below_the_valence_band_top_eV": {"300 K": [-0.03, 0.05, 0.22, null], "600 K": [-0.04, 0.01, 0.2, null], "900 K": [0.01, 0.02, 0.18, null]}, "conductivity_mass_in_electron_masses": {"300 K": [0.17, 0.19, 0.21, null], "600 K": [0.2, 0.2, 0.22, null], "900 K": [0.22, 0.22, 0.23, null]}, "seebeck_mass_in_electron_masses": {"300 K": [0.28, 0.3, 0.42, null], "600 K": [0.35, 0.36, 0.41, null], "900 K": [0.4, 0.4, 0.42, null]}, "highest_power_factor_over_relaxation_time_1e10_W_per_m_K2_s": {"300 K": 4.7, "600 K": 14, "900 K": 25}, "doping_at_that_power_factor_per_cm3": {"300 K": 5e+19, "600 K": 8e+19, "900 K": 2e+20}, "seebeck_coefficient_at_that_power_factor_microvolt_per_K": {"300 K": 81, "600 K": 118, "900 K": 119}, "with_a_coefficient_of_at_least_100_microvolt_per_K": {"highest_power_factor_over_relaxation_time_1e10_W_per_m_K2_s": {"300 K": 4.6}, "doping_at_that_power_factor_per_cm3": {"300 K": 3e+19}, "seebeck_coefficient_at_that_power_factor_microvolt_per_K": {"300 K": 101}}, "gap_of_these_bands_eV": 0.29}, "structure": {"cell": {"a": 6.146}, "sites": [["Ru", "8c", 0.25, 0.25, 0.25], ["Hf", "4a", 0, 0, 0], ["Si", "4b", 0.5, 0.5, 0.5]], "relaxed_in": "r²SCAN", "starting_structure": "a calculated one from the Open Quantum Materials Database"}, "ground_state": {"method": "r²SCAN", "program": "dft", "energy_above_hull_meV_per_atom": 0, "magnetic_order": "none"}, "notes_on_the_results": {"notes": ["The undoped crystal's own electrons and holes change the coefficient by 10 μV/K or more up to 10¹⁹ per cm³ at 600 K and up to 10¹⁹ at 900 K, and the second set's often at heavier doping and lower temperature too. Those values hang on the gap, and on giving electrons and holes the same relaxation time. HSE06 gives these bands a gap of 0.80 eV.", "The bands have a gap of 0.29 eV, against a gap of 0.33 eV without spin–orbit coupling.", "Within 0.3 eV of their top, the valence bands have maxima at Γ (one valley, shared by 2 bands) and at Γ (one valley, 0.11 eV lower).", "A null Seebeck coefficient at one doping is where the Fermi level would lie over 0.5 eV beyond the gap, which wasn't calculated.", "The highest power factor is sought among the dopings of 10¹⁷ to 10²¹ per cm³ that give the coefficient the carriers' own sign, and leave the Fermi level within 0.5 eV of the gap. At 300 K its coefficient is under 100 μV/K in size, so the carriers' own conduction of heat would leave a poor thermoelectric."]}, "run_times": {"this_property": ["r²SCAN+SOC single point with band energies, 4 runs (4 atoms, 7×7×7 k-mesh): from 7 s (bands at 14 k-points) to 14 s (bands at 93 k-points) on 4 vCPUs (AMD EPYC), summing to 41 s.", "BoltzTraP2, band interpolation and Boltzmann transport (4 atoms, 6 bands, 198 irreducible k-points): 16 s on 4 vCPUs (Intel Xeon).", "BoltzTraP2, band interpolation and search for valleys (4 atoms, 6 bands, 198 irreducible k-points): 18 s on 4 vCPUs (AMD EPYC).", "Together these used 5.0 vCPU-minutes."]}}